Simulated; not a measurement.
{"formula": "CdP2", "space_group": "P4_32_12", "property": "Pockels effect", "method": {"name": "r²SCAN perturbation theory for χ⁽²⁾, the Raman tensors, the Born charges and the vibrations at Γ, in a clamped cell at 0 K and at low optical frequency", "program": "The DFT code, with our own scripts for combining those by Veithen, Gonze and Ghosez's formula", "known_error": "In our tests on ten bulk crystals with gaps over 1.5 eV in r²SCAN, a main entry was typically 16% from the measured one and 0.6 to 1.3 times it, but three or four times off against films of AlN and GaN, and other entries were rougher."}, "notes": ["r is in Voigt's notation, with x, y and z along a, b and c. Symmetry gives the entries that aren't listed, and all change sign in the inverted crystal.", "Each largest value is over all polarisations of the light and directions of the field. The field's sense, which isn't given, is the one that makes r positive, and its parts' signs follow that.", "A field E changes the refractive index n by −n³rE/2.", "The remaining notes are on the crystal's structure and ground state.", "The gap in r²SCAN is typically 20 to 30% too narrow, by our tests."], "structure": {"cell": {"a": 5.317, "c": 19.838}, "sites": [["Cd", "8b", 0.1264, 0.3477, 0.2016], ["P", "8b", 0.0202, 0.0231, 0.626], ["P", "8b", 0.1925, 0.7147, 0.4348]], "relaxed_in": "r²SCAN", "starting_structure": "a calculated one from the Materials Project"}, "values": {"largest_r_pm_per_V": 0.09, "largest_n3r_pm_per_V": 2.41, "largest_n3r_over_the_permittivity_along_the_field_pm_per_V": 0.22, "of_the_largest_r": {"light_polarised": "at θ = 45° from z, at any φ", "field": "at θ = 90° from z and at the light's φ plus 90°", "electrons_part_pm_per_V": 0.0, "ions_part_pm_per_V": 0.09, "clamped_permittivity_along_the_field": 10.8, "vibrations_that_give_most": [{"frequency_cm-1": 117, "part_pm_per_V": 0.07, "kinetic_energy": "81% on P and 19% on Cd"}, {"frequency_cm-1": 242, "part_pm_per_V": 0.04, "kinetic_energy": "89% on P and 11% on Cd"}]}, "r_pm_per_V": {"r41": 0.09}, "electrons_parts_pm_per_V": {"r41": 0.0}, "ions_parts_pm_per_V": {"r41": 0.09}, "refractive_indices_for_light_polarised": {"across c": 3.011, "along c": 2.915}}, "measured": ["Measured: refractive index 3.422 (single crystal, at 632.8 nm, in the basal plane, 293 K).", "Measured: refractive index 3.281 (single crystal, at 632.8 nm, along c, 293 K)."], "ground_state": {"method": "r²SCAN", "program": "dft", "energy_above_hull_meV_per_atom": 0, "magnetic_order": "none"}, "notes_on_the_results": {"notes": ["The electrons' response keeps r²SCAN's own gap, which is about 1.7 eV on its k-mesh, though a mesh can miss the band edges. The cell is clamped, as above its acoustic resonances, so the part that a piezoelectric strain adds is left out.", "The product n³r is largest for about the same light and field as r.", "The ratio of n³r to the clamped permittivity along the field is largest for about the same light and field as r."]}, "run_times": {"this_property": ["r²SCAN DFPT Raman tensors and χ⁽²⁾ with their ground state (24 atoms, 18 k-points, 98-point k-mesh for the density and further k-points of its own for the field's response): 10 min on 16 vCPUs (AMD EPYC).", "r²SCAN DFPT Γ-point phonons, permittivity and Born charges with their ground state (24 atoms, 32 k-points, further k-points of its own for the field's response): 2.2 min on 16 vCPUs (AMD EPYC).", "Together these used 3.3 vCPU-hours."]}}